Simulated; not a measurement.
{"series": "Selective deposition: each precursor on bare amorphous Al₂O₃", "what_changes": "the precursor", "about": "These values are gathered from the members' own records, and the series may have further members that aren't given here. A pair of members is compared in the methods that have both. The methods disagree on it if two put it in opposite orders, each by more than any stated margin, and it's otherwise too close to tell if one is within that margin. Signs are counted likewise. A percentage is null where the mean size is within the margin. Agreement between methods doesn't show that they're right.", "quantities": [{"quantity": "the whole molecule's adsorption energy, in eV", "methods_and_checks": ["Plane-wave PAW DFT on slabs in the DFT code. Learned potentials proposed the structures, r²SCAN+rVV10 converged them, and any other method is a single point on those. Energies have no zero-point terms. The fastest of the searched reactions is taken for each member, by transition-state theory at 250 °C and 10 Pa, so its sort can change along the series. No rate can exceed the gas's collisions with a site. A star marks what is bound to the surface, and an amorphous face is one small patch, whose sites may not be typical. A product can fall back until its by-product leaves, or until a further step uses it up, which is assumed to take a second. An H atom that splits off an arriving molecule on a metal is assumed not to return. This method's transition states missed our check against measurements: r²SCAN+rVV10 put 18 of 19, mostly of small molecules on silicon and metals, lower against the gas than experiments do, and was off by 0.38 eV on average (76% of their mean size, or 3.7 decades in a rate at 250 °C), and rev-vdW-DF2 by 0.30 eV (59%). A second check judged r²SCAN+rVV10's mean errors by pass marks that we fixed beforehand. Its measurements are mostly of small molecules, and its desorptions mostly of weakly bound ones, near 200 K. The 55 free-energy barriers to desorption from metals were 22% off, mostly too high, which passes, but is no better than guessing one value for all (rev-vdW-DF2 was 30% off, mostly too low, and misses). Without Au and Ag r²SCAN+rVV10's error is 32%, which would miss. The 31 on bare oxides and graphite were 18% off, which passes (rev-vdW-DF2 was 29% off, and misses). The 20 prefactors of desorption were 1.5 decades off, mostly too high, which only just passes, but is no better than guessing one value for all. The 16 free-energy barriers to a first reaction on metals were 26% off, mostly too low, which misses (rev-vdW-DF2 was 26% off, mostly too low, and misses). The 14 free-energy barriers to a layer's decomposition on metals were 51% off, mostly too high, which misses, and is no better than guessing one value for all (rev-vdW-DF2 was 50% off, and misses). The worst was four times too high, in a perfect layer that left its fragments no free site, and 3 more layers gave no value. The 10 chances that a precursor reacts at a collision were 4.2 decades off, too high in 8, which misses, and is no better than guessing one value for all (rev-vdW-DF2 was 4.0 decades off, too high in 8, and misses). About half of those references are our estimates from the dose that saturates a face, whereas the calculation is for its best site. The 12 chances that H₂ or CH₄ reacts at a collision with a metal were 1.6 decades off, too high in 12, which passes (rev-vdW-DF2 was 1.0 decades off, too high in 10, and passes). The 43 full layers' densities were 27% off, which misses. On metals the outcome was right for 42 of 43 molecules that react on heating, and 18 of 27 that leave whole, which misses. Another 5 of its slowest cases hadn't ended. No rate was checked for a precursor of Mo, Ru or Hf, on a native oxide, or for any precursor on a layer. These are calculated steps on ideal slabs, and no forecast of whether or where a film grows, even where the methods agree. A rule that we built on such steps called 22 of 50 published cases of selective deposition rightly (44%), where always saying “no selectivity” gets 25."], "members": [{"member": "Hf(MeCp)₂Me(OMe) [methoxo(methyl)bis(methylcyclopentadienyl)hafnium]", "note": "The bound molecule has a bond far longer than in the gas (Hf–O, by 20%), so it's only loosely called whole.", "r²SCAN+rVV10": -2.82, "rev-vdW-DF2": -2.49, "optB88-vdW": -2.86, "HSE06-D3(BJ)": -3.01, "ωB97M-V": -3.0}, {"member": "Hf(OtBu)₄ [tetrakis(tert-butoxo)hafnium]", "note": "The bound molecule comes within 2.2 Å of its periodic image, so its energy includes that contact.", "r²SCAN+rVV10": -3.88, "rev-vdW-DF2": -3.36, "optB88-vdW": -4.0, "HSE06-D3(BJ)": -4.0, "ωB97M-V": -4.12}, {"member": "HfCl₄ [hafnium tetrachloride]", "r²SCAN+rVV10": -3.08, "rev-vdW-DF2": -2.72, "optB88-vdW": -2.88, "HSE06-D3(BJ)": -3.25, "ωB97M-V": -3.14}, {"member": "MoCl₅ [molybdenum pentachloride]", "note": "The bound molecule has a bond far longer than in the gas (Mo–Cl, by 23%), so it's only loosely called whole.", "r²SCAN+rVV10": -2.86, "rev-vdW-DF2": -2.51, "optB88-vdW": -2.72, "HSE06-D3(BJ)": -3.01}, {"member": "MoF₆ [molybdenum hexafluoride]", "note": "The bound molecule has a bond far longer than in the gas (Mo–F, by 22%), so it's only loosely called whole.", "r²SCAN+rVV10": -2.63, "rev-vdW-DF2": -2.16, "optB88-vdW": -2.32, "HSE06-D3(BJ)": -2.52, "ωB97M-V": -2.52}, {"member": "MoOCl₄ [tetrachlorooxomolybdenum]", "note": "The bound molecule has a bond far longer than in the gas (Mo–Cl, by 20%), so it's only loosely called whole.", "r²SCAN+rVV10": -2.37, "rev-vdW-DF2": -2.05, "optB88-vdW": -2.25, "HSE06-D3(BJ)": -2.47, "ωB97M-V": -2.41}, {"member": "Ru(EtCp)₂ [bis(ethylcyclopentadienyl)ruthenium]", "note": "The face has rearranged under the bound molecule, in that 1 of its Al–O bonds parted. The binding includes that, and no barrier to it was searched for.", "r²SCAN+rVV10": -1.63, "rev-vdW-DF2": -1.55, "optB88-vdW": -1.87, "HSE06-D3(BJ)": -1.77, "ωB97M-V": -1.75}, {"member": "Ru(PhEt)(Et-chd) [(1-ethyl-1,4-cyclohexadiene)(ethylbenzene)ruthenium]", "note": "The bound molecule comes within 2.7 Å of its periodic image, so its energy includes that contact. The face has rearranged under the bound molecule, in that 1 of its Al–O bonds parted. The binding includes that, and no barrier to it was searched for. ", "r²SCAN+rVV10": -1.79, "rev-vdW-DF2": -1.73, "optB88-vdW": -2.09, "HSE06-D3(BJ)": -1.98, "ωB97M-V": -2.1}, {"member": "Ru(dmbd)(CO)₃ [tricarbonyl(2,3-dimethylbutadiene)ruthenium]", "r²SCAN+rVV10": -1.24, "rev-vdW-DF2": -1.05, "optB88-vdW": -1.32, "HSE06-D3(BJ)": -1.25, "ωB97M-V": -1.15}, {"member": "Ru(tmm)(CO)₃ [tricarbonyl(trimethylenemethane)ruthenium]", "note": "The bound molecule has a bond far longer than in the gas (Ru–C, by 53%), so it's only loosely called whole. Its binding, and the barriers that count from it, are those of a molecule that has already opened or partly come apart.", "r²SCAN+rVV10": -1.39, "rev-vdW-DF2": -1.17, "optB88-vdW": -1.42, "HSE06-D3(BJ)": -1.43, "ωB97M-V": -1.36}, {"member": "RuCp₂ [bis(cyclopentadienyl)ruthenium]", "note": "The face has rearranged under the bound molecule, in that 1 of its Al–O bonds parted. The binding includes that, and no barrier to it was searched for.", "r²SCAN+rVV10": -1.21, "rev-vdW-DF2": -1.17, "optB88-vdW": -1.38, "HSE06-D3(BJ)": -1.28, "ωB97M-V": -1.3}, {"member": "RuO₄ [ruthenium tetroxide]", "r²SCAN+rVV10": -1.64, "rev-vdW-DF2": -1.32, "optB88-vdW": -1.45, "HSE06-D3(BJ)": -1.43}]}, {"quantity": "the energy of the fastest reaction's top, from the reactants, in eV", "methods_and_checks": ["Plane-wave PAW DFT on slabs in the DFT code. Learned potentials proposed the structures, r²SCAN+rVV10 converged them, and any other method is a single point on those. Energies have no zero-point terms. The fastest of the searched reactions is taken for each member, by transition-state theory at 250 °C and 10 Pa, so its sort can change along the series. No rate can exceed the gas's collisions with a site. A star marks what is bound to the surface, and an amorphous face is one small patch, whose sites may not be typical. A product can fall back until its by-product leaves, or until a further step uses it up, which is assumed to take a second. An H atom that splits off an arriving molecule on a metal is assumed not to return. This method's transition states missed our check against measurements: r²SCAN+rVV10 put 18 of 19, mostly of small molecules on silicon and metals, lower against the gas than experiments do, and was off by 0.38 eV on average (76% of their mean size, or 3.7 decades in a rate at 250 °C), and rev-vdW-DF2 by 0.30 eV (59%). A second check judged r²SCAN+rVV10's mean errors by pass marks that we fixed beforehand. Its measurements are mostly of small molecules, and its desorptions mostly of weakly bound ones, near 200 K. The 55 free-energy barriers to desorption from metals were 22% off, mostly too high, which passes, but is no better than guessing one value for all (rev-vdW-DF2 was 30% off, mostly too low, and misses). Without Au and Ag r²SCAN+rVV10's error is 32%, which would miss. The 31 on bare oxides and graphite were 18% off, which passes (rev-vdW-DF2 was 29% off, and misses). The 20 prefactors of desorption were 1.5 decades off, mostly too high, which only just passes, but is no better than guessing one value for all. The 16 free-energy barriers to a first reaction on metals were 26% off, mostly too low, which misses (rev-vdW-DF2 was 26% off, mostly too low, and misses). The 14 free-energy barriers to a layer's decomposition on metals were 51% off, mostly too high, which misses, and is no better than guessing one value for all (rev-vdW-DF2 was 50% off, and misses). The worst was four times too high, in a perfect layer that left its fragments no free site, and 3 more layers gave no value. The 10 chances that a precursor reacts at a collision were 4.2 decades off, too high in 8, which misses, and is no better than guessing one value for all (rev-vdW-DF2 was 4.0 decades off, too high in 8, and misses). About half of those references are our estimates from the dose that saturates a face, whereas the calculation is for its best site. The 12 chances that H₂ or CH₄ reacts at a collision with a metal were 1.6 decades off, too high in 12, which passes (rev-vdW-DF2 was 1.0 decades off, too high in 10, and passes). The 43 full layers' densities were 27% off, which misses. On metals the outcome was right for 42 of 43 molecules that react on heating, and 18 of 27 that leave whole, which misses. Another 5 of its slowest cases hadn't ended. No rate was checked for a precursor of Mo, Ru or Hf, on a native oxide, or for any precursor on a layer. These are calculated steps on ideal slabs, and no forecast of whether or where a film grows, even where the methods agree. A rule that we built on such steps called 22 of 50 published cases of selective deposition rightly (44%), where always saying “no selectivity” gets 25."], "members": [{"member": "Hf(MeCp)₂Me(OMe) [methoxo(methyl)bis(methylcyclopentadienyl)hafnium]", "note": "Hf(MeCp)₂Me(OMe) → Hf(MeCp)₂(OMe)* + Me*. A path with no barrier was found. The bound molecule has a bond far longer than in the gas (Hf–O, by 20%), so it's only loosely called whole."}, {"member": "Hf(OtBu)₄ [tetrakis(tert-butoxo)hafnium]", "note": "Hf(OtBu)₄ → Hf(OtBu)₃* + OtBu*. A path with no barrier was found. The bound molecule comes within 2.2 Å of its periodic image, so its energy includes that contact."}, {"member": "HfCl₄ [hafnium tetrachloride]", "note": "HfCl₄ → HfCl₃* + Cl*. Its top is the highest structure on the lowest way through all that DFT's search calculated, and may be no true saddle.", "r²SCAN+rVV10": -2.95, "rev-vdW-DF2": -2.59, "optB88-vdW": -2.75, "HSE06-D3(BJ)": -3.14, "ωB97M-V": -2.99}, {"member": "MoCl₅ [molybdenum pentachloride]", "note": "MoCl₅ → MoCl₄* + Cl*. A path with no barrier was found. The bound molecule has a bond far longer than in the gas (Mo–Cl, by 23%), so it's only loosely called whole."}, {"member": "MoF₆ [molybdenum hexafluoride]", "note": "MoF₆ → MoF₅* + F*. Its path starts from a form in which the molecule has made an adduct. The one way there that DFT traced has a saddle above the rest of its path, at about -0.59 eV in r²SCAN+rVV10. The bound molecule lies behind that too, so it counts in the rate from the gas, but not in the barrier from there. Another way might be lower. The bound molecule has a bond far longer than in the gas (Mo–F, by 22%), so it's only loosely called whole.", "r²SCAN+rVV10": -1.93, "rev-vdW-DF2": -1.5, "optB88-vdW": -1.65, "HSE06-D3(BJ)": -1.91, "ωB97M-V": -1.87}, {"member": "MoOCl₄ [tetrachlorooxomolybdenum]", "note": "MoOCl₄ → MoOCl₃* + Cl*. The bound molecule has a bond far longer than in the gas (Mo–Cl, by 20%), so it's only loosely called whole.", "r²SCAN+rVV10": -1.41, "rev-vdW-DF2": -1.24, "optB88-vdW": -1.43, "HSE06-D3(BJ)": -1.3}, {"member": "Ru(EtCp)₂ [bis(ethylcyclopentadienyl)ruthenium]", "note": "Ru(EtCp)₂ → Ru(EtCp)* + EtCp*. One of its bonds parts where no saddle was located, so its saddle is that of another stage. The face has rearranged under the bound molecule, in that 1 of its Al–O bonds parted. The binding includes that, and no barrier to it was searched for.", "r²SCAN+rVV10": 0.62, "rev-vdW-DF2": 0.7, "optB88-vdW": 0.34, "HSE06-D3(BJ)": 0.52, "ωB97M-V": 0.69}, {"member": "Ru(PhEt)(Et-chd) [(1-ethyl-1,4-cyclohexadiene)(ethylbenzene)ruthenium]", "note": "Ru(PhEt)(Et-chd) → Ru(PhEt)* + Et-chd. Its saddle is very loose, or another motion's. The bound molecule comes within 2.7 Å of its periodic image, so its energy includes that contact. The face has rearranged under the bound molecule, in that 1 of its Al–O bonds parted. The binding includes that, and no barrier to it was searched for. ", "r²SCAN+rVV10": 0.12, "rev-vdW-DF2": 0.28, "optB88-vdW": -0.28, "HSE06-D3(BJ)": -0.19, "ωB97M-V": -0.21}, {"member": "Ru(dmbd)(CO)₃ [tricarbonyl(2,3-dimethylbutadiene)ruthenium]", "note": "Ru(dmbd)(CO)₃ → Ru(dmbd)(CO)₂* + CO. In r²SCAN+rVV10 its products lie 0.21 eV above that top, which can matter more to its rate. Another reaction is quicker, but mostly turns back (Ru(dmbd)(CO)₃ → RuC₉H₁₀O₃*, with new covalent bonds).", "r²SCAN+rVV10": -0.06, "rev-vdW-DF2": 0.06, "optB88-vdW": -0.21, "HSE06-D3(BJ)": 0.04, "ωB97M-V": 0.31}, {"member": "Ru(tmm)(CO)₃ [tricarbonyl(trimethylenemethane)ruthenium]", "note": "Ru(tmm)(CO)₃ → Ru(tmm)(CO)₂* + CO. Another reaction is quicker, but mostly turns back (Ru(tmm)(CO)₃ → RuC₇H₆O₃*, with new covalent bonds). The bound molecule has a bond far longer than in the gas (Ru–C, by 53%), so it's only loosely called whole. Its binding, and the barriers that count from it, are those of a molecule that has already opened or partly come apart.", "r²SCAN+rVV10": 0.02, "rev-vdW-DF2": 0.2, "optB88-vdW": -0.12, "HSE06-D3(BJ)": -0.11, "ωB97M-V": -0.17}, {"member": "RuCp₂ [bis(cyclopentadienyl)ruthenium]", "note": "RuCp₂ → Ru(C₅H₅)* + C₅H₅*. Its top is the highest structure on the lowest way through all that DFT's search calculated, and may be no true saddle. The face has rearranged under the bound molecule, in that 1 of its Al–O bonds parted. The binding includes that, and no barrier to it was searched for.", "r²SCAN+rVV10": 1.11, "rev-vdW-DF2": 1.24, "optB88-vdW": 0.89, "HSE06-D3(BJ)": 1.11, "ωB97M-V": 1.26}]}, {"quantity": "the fastest reaction's effective free-energy barrier G at 250 °C and 10 Pa, in eV, such that its rate for a site is (kT/h) exp(−G/kT)", "methods_and_checks": ["Plane-wave PAW DFT on slabs in the DFT code. Learned potentials proposed the structures, r²SCAN+rVV10 converged them, and any other method is a single point on those. Energies have no zero-point terms. The fastest of the searched reactions is taken for each member, by transition-state theory at 250 °C and 10 Pa, so its sort can change along the series. No rate can exceed the gas's collisions with a site. A star marks what is bound to the surface, and an amorphous face is one small patch, whose sites may not be typical. A product can fall back until its by-product leaves, or until a further step uses it up, which is assumed to take a second. An H atom that splits off an arriving molecule on a metal is assumed not to return. This method's transition states missed our check against measurements: r²SCAN+rVV10 put 18 of 19, mostly of small molecules on silicon and metals, lower against the gas than experiments do, and was off by 0.38 eV on average (76% of their mean size, or 3.7 decades in a rate at 250 °C), and rev-vdW-DF2 by 0.30 eV (59%). A second check judged r²SCAN+rVV10's mean errors by pass marks that we fixed beforehand. Its measurements are mostly of small molecules, and its desorptions mostly of weakly bound ones, near 200 K. The 55 free-energy barriers to desorption from metals were 22% off, mostly too high, which passes, but is no better than guessing one value for all (rev-vdW-DF2 was 30% off, mostly too low, and misses). Without Au and Ag r²SCAN+rVV10's error is 32%, which would miss. The 31 on bare oxides and graphite were 18% off, which passes (rev-vdW-DF2 was 29% off, and misses). The 20 prefactors of desorption were 1.5 decades off, mostly too high, which only just passes, but is no better than guessing one value for all. The 16 free-energy barriers to a first reaction on metals were 26% off, mostly too low, which misses (rev-vdW-DF2 was 26% off, mostly too low, and misses). The 14 free-energy barriers to a layer's decomposition on metals were 51% off, mostly too high, which misses, and is no better than guessing one value for all (rev-vdW-DF2 was 50% off, and misses). The worst was four times too high, in a perfect layer that left its fragments no free site, and 3 more layers gave no value. The 10 chances that a precursor reacts at a collision were 4.2 decades off, too high in 8, which misses, and is no better than guessing one value for all (rev-vdW-DF2 was 4.0 decades off, too high in 8, and misses). About half of those references are our estimates from the dose that saturates a face, whereas the calculation is for its best site. The 12 chances that H₂ or CH₄ reacts at a collision with a metal were 1.6 decades off, too high in 12, which passes (rev-vdW-DF2 was 1.0 decades off, too high in 10, and passes). The 43 full layers' densities were 27% off, which misses. On metals the outcome was right for 42 of 43 molecules that react on heating, and 18 of 27 that leave whole, which misses. Another 5 of its slowest cases hadn't ended. No rate was checked for a precursor of Mo, Ru or Hf, on a native oxide, or for any precursor on a layer. These are calculated steps on ideal slabs, and no forecast of whether or where a film grows, even where the methods agree. A rule that we built on such steps called 22 of 50 published cases of selective deposition rightly (44%), where always saying “no selectivity” gets 25."], "members": [{"member": "Hf(MeCp)₂Me(OMe) [methoxo(methyl)bis(methylcyclopentadienyl)hafnium]", "note": "Hf(MeCp)₂Me(OMe) → Hf(MeCp)₂(OMe)* + Me*. A path with no barrier was found. In r²SCAN+rVV10 that rate is 10^4.1 s⁻¹. Even unreacted, the molecule stays bound for over a second. The bound molecule has a bond far longer than in the gas (Hf–O, by 20%), so it's only loosely called whole."}, {"member": "Hf(OtBu)₄ [tetrakis(tert-butoxo)hafnium]", "note": "Hf(OtBu)₄ → Hf(OtBu)₃* + OtBu*. A path with no barrier was found. In r²SCAN+rVV10 that rate is 10^4.0 s⁻¹. Even unreacted, the molecule stays bound for over a second. The bound molecule comes within 2.2 Å of its periodic image, so its energy includes that contact.", "r²SCAN+rVV10": 0.94, "rev-vdW-DF2": 0.94, "optB88-vdW": 0.94, "HSE06-D3(BJ)": 0.94, "ωB97M-V": 0.94}, {"member": "HfCl₄ [hafnium tetrachloride]", "note": "HfCl₄ → HfCl₃* + Cl*. Its top is the highest structure on the lowest way through all that DFT's search calculated, and may be no true saddle. No value is given, since a reaction is crossed far faster than any lasts, so that the rate would rest on what happens next. Even unreacted, the molecule stays bound for over a second."}, {"member": "MoCl₅ [molybdenum pentachloride]", "note": "MoCl₅ → MoCl₄* + Cl*. A path with no barrier was found. In r²SCAN+rVV10 that rate is 10^4.1 s⁻¹. Even unreacted, the molecule stays bound for over a second. The bound molecule has a bond far longer than in the gas (Mo–Cl, by 23%), so it's only loosely called whole.", "r²SCAN+rVV10": 0.92, "rev-vdW-DF2": 0.92, "optB88-vdW": 0.92, "HSE06-D3(BJ)": 0.92}, {"member": "MoF₆ [molybdenum hexafluoride]", "note": "MoF₆ → MoF₅* + F*. Its path starts from a form in which the molecule has made an adduct. The one way there that DFT traced has a saddle above the rest of its path, at about -0.59 eV in r²SCAN+rVV10. The bound molecule lies behind that too, so it counts in the rate from the gas, but not in the barrier from there. Another way might be lower. In r²SCAN+rVV10 that rate is 10^4.2 s⁻¹. Even unreacted, the molecule stays bound for over a second. The bound molecule has a bond far longer than in the gas (Mo–F, by 22%), so it's only loosely called whole.", "r²SCAN+rVV10": 0.92, "rev-vdW-DF2": 0.96, "optB88-vdW": 0.92}, {"member": "MoOCl₄ [tetrachlorooxomolybdenum]", "note": "MoOCl₄ → MoOCl₃* + Cl*. In r²SCAN+rVV10 that rate is 10^3.6 s⁻¹. Even unreacted, the molecule stays bound for over a second. The bound molecule has a bond far longer than in the gas (Mo–Cl, by 20%), so it's only loosely called whole.", "r²SCAN+rVV10": 0.98, "HSE06-D3(BJ)": 1.17}, {"member": "Ru(EtCp)₂ [bis(ethylcyclopentadienyl)ruthenium]", "note": "Ru(EtCp)₂ → Ru(EtCp)* + EtCp*. One of its bonds parts where no saddle was located, so its saddle is that of another stage. No value is given, since a reaction is crossed far faster than any lasts, so that the rate would rest on what happens next. The face has rearranged under the bound molecule, in that 1 of its Al–O bonds parted. The binding includes that, and no barrier to it was searched for."}, {"member": "Ru(PhEt)(Et-chd) [(1-ethyl-1,4-cyclohexadiene)(ethylbenzene)ruthenium]", "note": "Ru(PhEt)(Et-chd) → Ru(PhEt)* + Et-chd. Its saddle is very loose, or another motion's. In r²SCAN+rVV10 that rate is 10^-2.5 s⁻¹. The bound molecule comes within 2.7 Å of its periodic image, so its energy includes that contact. The face has rearranged under the bound molecule, in that 1 of its Al–O bonds parted. The binding includes that, and no barrier to it was searched for. ", "r²SCAN+rVV10": 1.61, "rev-vdW-DF2": 1.72, "optB88-vdW": 1.53, "HSE06-D3(BJ)": 1.49}, {"member": "Ru(dmbd)(CO)₃ [tricarbonyl(2,3-dimethylbutadiene)ruthenium]", "note": "Ru(dmbd)(CO)₃ → Ru(dmbd)(CO)₂* + CO. In r²SCAN+rVV10 its products lie 0.21 eV above that top, which can matter more to its rate. Another reaction is quicker, but mostly turns back (Ru(dmbd)(CO)₃ → RuC₉H₁₀O₃*, with new covalent bonds). In r²SCAN+rVV10 that rate is 10^-2.0 s⁻¹.", "r²SCAN+rVV10": 1.56, "rev-vdW-DF2": 1.68, "optB88-vdW": 1.42, "HSE06-D3(BJ)": 1.67, "ωB97M-V": 1.93}, {"member": "Ru(tmm)(CO)₃ [tricarbonyl(trimethylenemethane)ruthenium]", "note": "Ru(tmm)(CO)₃ → Ru(tmm)(CO)₂* + CO. Another reaction is quicker, but mostly turns back (Ru(tmm)(CO)₃ → RuC₇H₆O₃*, with new covalent bonds). In r²SCAN+rVV10 that rate is 10^-0.3 s⁻¹. The bound molecule has a bond far longer than in the gas (Ru–C, by 53%), so it's only loosely called whole. Its binding, and the barriers that count from it, are those of a molecule that has already opened or partly come apart.", "r²SCAN+rVV10": 1.38, "rev-vdW-DF2": 1.55, "optB88-vdW": 1.24, "HSE06-D3(BJ)": 1.25, "ωB97M-V": 1.19}, {"member": "RuCp₂ [bis(cyclopentadienyl)ruthenium]", "note": "RuCp₂ → Ru(C₅H₅)* + C₅H₅*. Its top is the highest structure on the lowest way through all that DFT's search calculated, and may be no true saddle. No value is given, since a reaction is crossed far faster than any lasts, so that the rate would rest on what happens next. The face has rearranged under the bound molecule, in that 1 of its Al–O bonds parted. The binding includes that, and no barrier to it was searched for."}]}, {"quantity": "the fastest reaction's barrier from the bound molecule, in eV", "methods_and_checks": ["Plane-wave PAW DFT on slabs in the DFT code. Learned potentials proposed the structures, r²SCAN+rVV10 converged them, and any other method is a single point on those. Energies have no zero-point terms. The fastest of the searched reactions is taken for each member, by transition-state theory at 250 °C and 10 Pa, so its sort can change along the series. No rate can exceed the gas's collisions with a site. A star marks what is bound to the surface, and an amorphous face is one small patch, whose sites may not be typical. A product can fall back until its by-product leaves, or until a further step uses it up, which is assumed to take a second. An H atom that splits off an arriving molecule on a metal is assumed not to return. This method's transition states missed our check against measurements: r²SCAN+rVV10 put 18 of 19, mostly of small molecules on silicon and metals, lower against the gas than experiments do, and was off by 0.38 eV on average (76% of their mean size, or 3.7 decades in a rate at 250 °C), and rev-vdW-DF2 by 0.30 eV (59%). A second check judged r²SCAN+rVV10's mean errors by pass marks that we fixed beforehand. Its measurements are mostly of small molecules, and its desorptions mostly of weakly bound ones, near 200 K. The 55 free-energy barriers to desorption from metals were 22% off, mostly too high, which passes, but is no better than guessing one value for all (rev-vdW-DF2 was 30% off, mostly too low, and misses). Without Au and Ag r²SCAN+rVV10's error is 32%, which would miss. The 31 on bare oxides and graphite were 18% off, which passes (rev-vdW-DF2 was 29% off, and misses). The 20 prefactors of desorption were 1.5 decades off, mostly too high, which only just passes, but is no better than guessing one value for all. The 16 free-energy barriers to a first reaction on metals were 26% off, mostly too low, which misses (rev-vdW-DF2 was 26% off, mostly too low, and misses). The 14 free-energy barriers to a layer's decomposition on metals were 51% off, mostly too high, which misses, and is no better than guessing one value for all (rev-vdW-DF2 was 50% off, and misses). The worst was four times too high, in a perfect layer that left its fragments no free site, and 3 more layers gave no value. The 10 chances that a precursor reacts at a collision were 4.2 decades off, too high in 8, which misses, and is no better than guessing one value for all (rev-vdW-DF2 was 4.0 decades off, too high in 8, and misses). About half of those references are our estimates from the dose that saturates a face, whereas the calculation is for its best site. The 12 chances that H₂ or CH₄ reacts at a collision with a metal were 1.6 decades off, too high in 12, which passes (rev-vdW-DF2 was 1.0 decades off, too high in 10, and passes). The 43 full layers' densities were 27% off, which misses. On metals the outcome was right for 42 of 43 molecules that react on heating, and 18 of 27 that leave whole, which misses. Another 5 of its slowest cases hadn't ended. No rate was checked for a precursor of Mo, Ru or Hf, on a native oxide, or for any precursor on a layer. These are calculated steps on ideal slabs, and no forecast of whether or where a film grows, even where the methods agree. A rule that we built on such steps called 22 of 50 published cases of selective deposition rightly (44%), where always saying “no selectivity” gets 25."], "members": [{"member": "HfCl₄ [hafnium tetrachloride]", "note": "HfCl₄ → HfCl₃* + Cl*. Its top is the highest structure on the lowest way through all that DFT's search calculated, and may be no true saddle.", "r²SCAN+rVV10": 0.13, "rev-vdW-DF2": 0.13, "optB88-vdW": 0.13, "HSE06-D3(BJ)": 0.11, "ωB97M-V": 0.15}, {"member": "MoF₆ [molybdenum hexafluoride]", "note": "MoF₆ → MoF₅* + F*. Its path starts from a form in which the molecule has made an adduct. The one way there that DFT traced has a saddle above the rest of its path, at about -0.59 eV in r²SCAN+rVV10. The bound molecule lies behind that too, so it counts in the rate from the gas, but not in the barrier from there. Another way might be lower. The bound molecule has a bond far longer than in the gas (Mo–F, by 22%), so it's only loosely called whole.", "r²SCAN+rVV10": 0.7, "rev-vdW-DF2": 0.66, "optB88-vdW": 0.67, "HSE06-D3(BJ)": 0.61, "ωB97M-V": 0.65}, {"member": "MoOCl₄ [tetrachlorooxomolybdenum]", "note": "MoOCl₄ → MoOCl₃* + Cl*. The bound molecule has a bond far longer than in the gas (Mo–Cl, by 20%), so it's only loosely called whole.", "r²SCAN+rVV10": 0.95, "rev-vdW-DF2": 0.81, "optB88-vdW": 0.82, "HSE06-D3(BJ)": 1.17}, {"member": "Ru(EtCp)₂ [bis(ethylcyclopentadienyl)ruthenium]", "note": "Ru(EtCp)₂ → Ru(EtCp)* + EtCp*. One of its bonds parts where no saddle was located, so its saddle is that of another stage. The face has rearranged under the bound molecule, in that 1 of its Al–O bonds parted. The binding includes that, and no barrier to it was searched for.", "r²SCAN+rVV10": 2.25, "rev-vdW-DF2": 2.25, "optB88-vdW": 2.21, "HSE06-D3(BJ)": 2.29, "ωB97M-V": 2.44}, {"member": "Ru(PhEt)(Et-chd) [(1-ethyl-1,4-cyclohexadiene)(ethylbenzene)ruthenium]", "note": "Ru(PhEt)(Et-chd) → Ru(PhEt)* + Et-chd. Its saddle is very loose, or another motion's. The bound molecule comes within 2.7 Å of its periodic image, so its energy includes that contact. The face has rearranged under the bound molecule, in that 1 of its Al–O bonds parted. The binding includes that, and no barrier to it was searched for. ", "r²SCAN+rVV10": 1.91, "rev-vdW-DF2": 2.01, "optB88-vdW": 1.82, "HSE06-D3(BJ)": 1.79, "ωB97M-V": 1.9}, {"member": "Ru(dmbd)(CO)₃ [tricarbonyl(2,3-dimethylbutadiene)ruthenium]", "note": "Ru(dmbd)(CO)₃ → Ru(dmbd)(CO)₂* + CO. In r²SCAN+rVV10 its products lie 0.21 eV above that top, which can matter more to its rate. Another reaction is quicker, but mostly turns back (Ru(dmbd)(CO)₃ → RuC₉H₁₀O₃*, with new covalent bonds).", "r²SCAN+rVV10": 1.18, "rev-vdW-DF2": 1.11, "optB88-vdW": 1.11, "HSE06-D3(BJ)": 1.28, "ωB97M-V": 1.45}, {"member": "Ru(tmm)(CO)₃ [tricarbonyl(trimethylenemethane)ruthenium]", "note": "Ru(tmm)(CO)₃ → Ru(tmm)(CO)₂* + CO. Another reaction is quicker, but mostly turns back (Ru(tmm)(CO)₃ → RuC₇H₆O₃*, with new covalent bonds). The bound molecule has a bond far longer than in the gas (Ru–C, by 53%), so it's only loosely called whole. Its binding, and the barriers that count from it, are those of a molecule that has already opened or partly come apart.", "r²SCAN+rVV10": 1.41, "rev-vdW-DF2": 1.36, "optB88-vdW": 1.3, "HSE06-D3(BJ)": 1.32, "ωB97M-V": 1.19}, {"member": "RuCp₂ [bis(cyclopentadienyl)ruthenium]", "note": "RuCp₂ → Ru(C₅H₅)* + C₅H₅*. Its top is the highest structure on the lowest way through all that DFT's search calculated, and may be no true saddle. The face has rearranged under the bound molecule, in that 1 of its Al–O bonds parted. The binding includes that, and no barrier to it was searched for.", "r²SCAN+rVV10": 2.32, "rev-vdW-DF2": 2.41, "optB88-vdW": 2.27, "HSE06-D3(BJ)": 2.39, "ωB97M-V": 2.57}]}]}